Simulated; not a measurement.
{"formula": "Rb2SnO2", "space_group": "P2_12_12_1", "property": "lattice thermal conductivity", "of": {"temperature_K": 300}, "method": {"name": "the phonons' Boltzmann equation with three-phonon, four-phonon and isotope scattering, and wave-like tunnelling between branches, on forces from r²SCAN", "program": "The DFT code, phono3py 4.13 and FourPhonon 1.3, with our own scripts for the force constants", "known_error": "In our test of r²SCAN near 300 K on 7 crystals with such strongly damped phonons, it was typically a factor of 1.4 from the measured value, and mostly too low."}, "notes": ["The conductivity is a mean over directions, for the perfect lattice as it is at 0 K, whether or not that survives to this temperature.", "The force constants were fitted to the forces in 70 randomly displaced supercells, with Born charges found by perturbation theory with r²SCAN.", "The strongest bonds set the cubic forces' share, which says little of a loosely held atom.", "The carriers' medians are weighted by the heat that each mode carries, and that of the free path needn't be the product of the other two. These medians follow whichever modes still carry the heat, so more scattering can raise them.", "Branches are counted from the lowest at each wavevector.", "The phonons' mesh has 315 wavevectors, and a listed mode's share of the heat is that of all its equivalent wavevectors together. The modes nearest Γ also stand for the longer waves that the mesh misses, so their shares, and those of the lowest frequencies, depend on the mesh. The four-phonon rates are sampled at random, so the lifetime and share of a mode that is scattered mostly that way can be far off.", "Tunnelling between branches is in the conductivity, and is left out of the shares of the heat and of the medians.", "An element's sites are numbered in the order in which the structure lists them.", "Wavevectors q are in the reciprocal axes of the conventional cell.", "The values leave out spin–orbit coupling.", "The remaining notes are on the crystal's structure and ground state.", "The gap in r²SCAN is typically 20 to 30% too narrow, by our tests."], "caution": "Some of these results are doubtful; see the notes after them.", "values": {"conductivity_W_per_m_K": 0.76, "conductivity_by_axis_W_per_m_K": {"a": 0.89, "b": 0.85, "c": 0.55}, "isotopically_pure_conductivity_W_per_m_K": 0.77, "conductivity_in_100_nm_grains_W_per_m_K": 0.67, "conductivity_by_axis_within_one_100_nm_grain_W_per_m_K": {"a": 0.77, "b": 0.75, "c": 0.48}, "frequency_below_which_heat_is_carried_in_100_nm_grains_cm-1": {"50%": 32, "90%": 286}, "percent_of_heat_by_the_lowest_three_branches_in_100_nm_grains": 57, "lattice_thermal_diffusivity_mm2_per_s": 0.5, "isochoric_heat_capacity_MJ_per_m3_K": 1.52, "heat_carriers": {"median_free_path_nm": 11, "median_speed_km_per_s": 1.6, "median_lifetime_ps": 6.9, "percent_of_heat_capacity_that_carries_half_the_heat": 0.99}, "frequency_below_which_heat_is_carried_cm-1": {"50%": 28, "90%": 237}, "percent_of_heat_by_frequency_cm-1": {"0 to 50": 71, "50 to 100": 15, "100 to 150": 2, "150 to 200": 1, "200 to 250": 1, "250 to 300": 2, "300 to 350": 3, "over 350": 4}, "percent_of_heat_by_branch": {"1": 23, "2": 26, "3": 15, "4": 2, "5": 2, "6": 1, "7 to 60": 31}, "modes_that_carry_the_most_heat": [{"branch": 2, "at": "q = (0, 1/7, 1/5)", "equivalent_wavevectors": 4, "frequency_cm-1": 16, "speed_km_per_s": 1.8, "lifetime_ps": 29, "percent_of_heat": 2.8}, {"branch": 1, "at": "q = (1/9, 1/7, 1/5)", "equivalent_wavevectors": 8, "frequency_cm-1": 19, "speed_km_per_s": 1.7, "lifetime_ps": 17, "percent_of_heat": 2.6}, {"branch": 2, "at": "q = (1/9, 0, 0)", "equivalent_wavevectors": 2, "frequency_cm-1": 13, "speed_km_per_s": 2.0, "lifetime_ps": 34, "percent_of_heat": 2.5}, {"branch": 3, "at": "q = (1/9, 0, 0)", "equivalent_wavevectors": 2, "frequency_cm-1": 21, "speed_km_per_s": 3.1, "lifetime_ps": 15, "percent_of_heat": 2.5}, {"branch": 2, "at": "q = (0, 1/7, 0)", "equivalent_wavevectors": 2, "frequency_cm-1": 12, "speed_km_per_s": 2.0, "lifetime_ps": 36, "percent_of_heat": 2.4}, {"branch": 2, "at": "q = (1/9, 0, 1/5)", "equivalent_wavevectors": 4, "frequency_cm-1": 18, "speed_km_per_s": 2.0, "lifetime_ps": 20, "percent_of_heat": 2.3}, {"branch": 1, "at": "q = (0, 1/7, 1/5)", "equivalent_wavevectors": 4, "frequency_cm-1": 15, "speed_km_per_s": 1.8, "lifetime_ps": 23, "percent_of_heat": 2.0}, {"branch": 2, "at": "q = (1/9, 1/7, 1/5)", "equivalent_wavevectors": 8, "frequency_cm-1": 20, "speed_km_per_s": 1.8, "lifetime_ps": 11, "percent_of_heat": 1.8}], "heat_capacity_weighted_anharmonic_linewidth_percent_of_frequency": 5.2, "cubic_forces_at_classical_thermal_displacements_percent_of_harmonic": 25, "four_phonon_percent_of_heat_carrying_phonons_scattering": 16, "tunnelling_percent_of_conductivity": 23}, "structure": {"cell": {"a": 5.776, "b": 7.503, "c": 11.277}, "sites": [["Rb", "4a", -0.0092, 0.107, 0.417], ["Rb", "4a", -0.0055, 0.6443, 0.7615], ["Sn", "4a", -0.0056, 0.6105, 0.4421], ["O", "4a", -0.0171, 0.4169, 0.564], ["O", "4a", 0.1527, 0.8028, 0.5475]], "relaxed_in": "r²SCAN", "starting_structure": "a measured one from the Crystallography Open Database"}, "ground_state": {"method": "r²SCAN", "program": "dft", "energy_above_hull_meV_per_atom": 0, "magnetic_order": "none"}, "notes_on_the_results": {"notes": ["The conductivity would be 18% higher without four-phonon scattering, and unchanged in the relaxation-time approximation.", "Our own correction for the longest sound waves, which phono3py's mesh samples poorly, gives 11% of the conductivity.", "The grains' walls are taken to scatter every phonon. The conductivity in grains includes 0.18 W/(m K) of tunnelling, which was calculated again with the walls' scattering added to the modes' widths. The values by axis within one grain include tunnelling.", "Tunnelling isn't calculated again for the mean values without four-phonon scattering and with one isotope of each element, but is held at 0.18 W/(m K).", "By the fitted force constants, the lowest optical mode at Γ is 31 cm⁻¹, with 61% of its kinetic energy on Rb (48% on Rb2 and 13% on Rb1) and 30% on Sn; and the lowest mode of the waves that double the cell, at q = (0, 0, 1/2), is 21 cm⁻¹, moving the atoms mostly along a, with 52% of its kinetic energy on Rb (28% on Rb2 and 24% on Rb1), 38% on Sn and 10% on O. Under 40 cm⁻¹ the fit can be off by tens of cm⁻¹, and can hide a weak instability. A mode can be low because its atoms are heavy, so these shares needn't show which atom is held most loosely.", "At 300 K its phonons are strongly damped. Heat then also shifts their frequencies, which is left out, and can change the value by a third or more.", "A separate calculation of its harmonic spectrum, by frozen waves, found no imaginary mode at its own wavevectors."]}, "run_times": {"this_property": ["Drawing of randomly displaced supercells: 2 s on 4 vCPUs (AMD EPYC).", "r²SCAN single point, 70 runs: from 8 s (60 atoms, 3 k-points) to 38 s (100 atoms, 6 k-points) on 16 vCPUs, summing to 20 min.", "r²SCAN single point, 4 runs (60 atoms, 2 k-points): 24 to 25 s each on 4 vCPUs (AMD EPYC), summing to 98 s.", "r²SCAN DFPT permittivity and Born charges with their ground state (20 atoms, 36 k-points, further k-points of its own for the field's response): 25 s on 16 vCPUs (AMD EPYC).", "phono3py and FourPhonon, phonon Boltzmann transport with three-phonon scattering and randomly sampled four-phonon processes, after a fit of force constants to given forces (20 atoms, 315 three-phonon q-points): 5.9 min on 16 vCPUs (AMD EPYC).", "Together these used 7.0 vCPU-hours."]}}